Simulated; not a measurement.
{"formula": "C6H8Cu2Mo3N6O10", "space_group": "P-1", "property": "effective masses", "method": {"name": "r²SCAN+rVV10 without spin–orbit coupling or phonons, as the bare bands' conductivity masses, averaged over each edge's carriers at 300 K", "program": "The DFT code and BoltzTraP2 26.3.1"}, "notes": ["A carrier's mass is the harmonic mean over directions.", "The distance to the next band is the least at one k-point, among the states within 0.1 eV of the edge.", "A density-of-states mass gives the effective density of states at 300 K, and can lie under the conductivity mass where a band isn't parabolic.", "Values are capped at 50 mₑ. A heavier mass is only rough, and the interpolation's noise can make it far too light.", "Coordinates of k are in the reciprocal axes of the conventional cell.", "The remaining notes are on the crystal's structure and ground state.", "r²SCAN binds monovalent Cu in oxides too weakly against divalent Cu and the metal, by about 0.1 eV for each Cu atom in our test against measurement. So it makes Cu₂O unstable against CuO and Cu, though the real one is stable.", "r²SCAN+rVV10 puts Cu's and Ag's filled d levels too high, so such a compound's gap is typically 0.6 to 1.1 eV too narrow, and can close."], "caution": "Some of these results are doubtful; see the notes after them.", "values": {"electron_mass_mₑ": "over 50", "electron_masses_by_direction_mₑ": {"at 5° from [011]": 29, "at 6° from the normal to the bc plane": "over 50", "at 4° from [01−1]": "over 50"}, "electron_density_of_states_mass_mₑ": 16, "effective_density_of_conduction_states_at_300_K_per_cm3": 1.6e+21, "conduction_bottom_at": "zone-boundary point k = (0.5, 0, 0)", "distance_to_the_next_conduction_band_eV": 0.05, "hole_mass_mₑ": "over 50", "hole_masses_by_direction_mₑ": {"at 7° from c": 28, "at 22° from the normal to the ac plane": "over 50", "at 23° from a": "over 50"}, "hole_density_of_states_mass_mₑ": 18, "effective_density_of_valence_states_at_300_K_per_cm3": 1.9e+21, "valence_top_at": "zone-boundary point k = (0, 0.5, −0.5)", "distance_to_the_next_valence_band_eV": 0.0}, "structure": {"cell": {"a": 8.185, "b": 10.329, "c": 10.433, "alpha": 114.14, "beta": 103.36, "gamma": 91.77}, "sites": [["Cu", "2i", 0.087, 0.3855, 0.465], ["Cu", "2i", 0.3282, 0.6096, 0.0967], ["Mo", "2i", 0.0953, 0.9262, 0.5962], ["Mo", "2i", 0.1829, 0.9336, 0.2466], ["Mo", "2i", 0.4302, 0.1637, 0.5568], ["C", "2i", 0.1654, 0.2814, 0.182], ["C", "2i", 0.1886, 0.5087, 0.2802], ["C", "2i", 0.2181, 0.4804, 0.7794], ["C", "2i", 0.3116, 0.2531, 0.9876], ["C", "2i", 0.3414, 0.6144, 0.7106], ["C", "2i", 0.4802, 0.21, 0.043], ["O", "2i", 0.0272, 0.9971, 0.7792], ["O", "2i", 0.0378, 0.8986, 0.4012], ["O", "2i", 0.1052, 0.7481, 0.5711], ["O", "2i", 0.1471, 0.7491, 0.1463], ["O", "2i", 0.21, 0.1497, 0.4567], ["O", "2i", 0.2764, 0.9952, 0.1475], ["O", "2i", 0.3002, 0.0111, 0.6579], ["O", "2i", 0.3818, 0.9478, 0.396], ["O", "2i", 0.4643, 0.747, 0.5126], ["O", "2i", 0.4643, 0.2825, 0.7404], ["N", "2i", 0.1345, 0.3908, 0.2936], ["N", "2i", 0.228, 0.4975, 0.6598], ["N", "2i", 0.2372, 0.3313, 0.1059], ["N", "2i", 0.2519, 0.477, 0.1671], ["N", "2i", 0.3176, 0.5808, 0.9012], ["N", "2i", 0.3952, 0.6663, 0.8553], ["H", "2i", 0.1406, 0.1691, 0.1558], ["H", "2i", 0.1377, 0.3938, 0.7765], ["H", "2i", 0.1832, 0.6171, 0.3542], ["H", "2i", 0.2237, 0.1569, 0.9104], ["H", "2i", 0.3283, 0.3214, 0.9338], ["H", "2i", 0.3824, 0.6635, 0.6473], ["H", "2i", 0.4642, 0.1446, 0.1003], ["H", "2i", 0.4697, 0.8512, 0.0491]], "relaxed_in": "r²SCAN+rVV10", "starting_structure": "a measured one from the Crystallography Open Database"}, "ground_state": {"method": "r²SCAN+rVV10", "program": "dft", "energy_above_hull_meV_per_atom": 174, "magnetic_order": "none"}, "notes_on_the_results": {"notes": ["The conduction band comes within 0.02 eV of its bottom at the zone-boundary point k = (0, 0.5, −0.5) too.", "Electrons, whose edge lies at the zone-boundary point k = (0.5, 0, 0): 29.3 mₑ at 5° from [011], 190 at 6° from the normal to the bc plane and 770 at 4° from [01−1], with a harmonic mean of 74. Their band comes within 0.02 eV of that edge at the zone-boundary point k = (0, 0.5, −0.5), where the gap counts as direct. Their density-of-states mass, with all bands and valleys, is 16.2 mₑ. At the edge's own wavevector, the next band lies 0.09 eV higher. Among the states within 0.1 eV of the edge, that vertical distance falls to about 0.05 eV.", "Holes, whose edge lies at the zone-boundary point k = (0, 0.5, −0.5): 28.3 mₑ at 7° from c, 110 at 22° from the normal to the ac plane and 230 at 23° from a, with a harmonic mean of 62. Their density-of-states mass, with all bands and valleys, is 18.2 mₑ. At the edge's own wavevector, the next band lies 0.03 eV lower. Among the states within 0.1 eV of the edge, that vertical distance falls to zero.", "HSE06 puts the conduction bottom at zone-boundary point k = (0.5, 0.5, −0.5), so the electrons' masses may differ from these.", "HSE06 puts the valence top at zone-boundary point k = (0.5, 0.5, −0.5), so the holes' masses may differ from these.", "The gap of these bands, 1.59 eV, is well under HSE06's with spin–orbit coupling, 2.68, so their edges may be other states than the real ones, or have other shapes.", "A check of the slopes at some points suggests that the interpolation makes the holes about 8% too heavy."], "on_the_method": {"known_error": "We have no test on bands as narrow as its electrons' and holes', whose masses depend strongly on the functional, and whose real carriers often hop as small polarons."}}, "run_times": {"this_property": ["r²SCAN+rVV10 single point with band energies, 5 runs (70 atoms, 18 k-points): from 8 s (bands at 2 k-points) to 1.9 min (bands at 320 k-points) on 16 vCPUs (AMD EPYC), summing to 4.5 min.", "BoltzTraP2, band interpolation and Boltzmann transport (70 atoms, 16 bands, 49 irreducible k-points): 4 s on 4 vCPUs (Intel Xeon).", "Together these used 73 vCPU-minutes."]}}